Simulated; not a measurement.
{"material": "amorphous Ta₁O₂.₁₄N₀.₂₄ on monolayer MoS₂", "family": "amorphous insulators on monolayer channels", "design": {"channel": "MoS2", "host": "Ta", "guest": null, "share": 0.3, "nitrogen": 0.1}, "what": "one periodic stack of amorphous Ta₁O₂.₁₄N₀.₂₄ and monolayer MoS₂, with two interfaces", "formula": "Mo12Ta32H8N8O72S24", "method": "A stack is periodic, with one perfect trigonal prismatic sheet of 12 formula units between the two faces of a film of the insulator. The film was melted and quenched alone by the learned potential PET-MAD, with every mass set to 25 u, and four hydrogens on each face, which extra anions balance (two H₂O in an oxide). Restraints kept it within 21 Å, the anions apart, and each hydrogen on an anion near its face. That potential, with D3's dispersion, laid the sheet on the film and set the stack's height. Then r²SCAN+rVV10 relaxed its atoms for up to about eight steps at Γ, and r²SCAN at one other k-point lined up the sheet and the film's middle by the potentials at their atoms. The insulator's edges are medians over 6 cells of the glass alone, which PET-MAD quenched and r²SCAN relaxed. They are from PBE0 with 1/ε∞ of exact exchange, in one snapshot of PET-MAD's zero-point and 300 K vibrations. The sheet is cut from the 2H crystal, as r²SCAN+rVV10 relaxes that. Its edges are the free sheet's in HSE06, each moved as spin–orbit coupling moves r²SCAN's. The code is our DFT code, but for the crystal, the spin–orbit shifts and the glass's ε∞, which are VASP's.", "check_against_measurements": {"summary": "This method failed its check, against 20 barriers for holes by photoemission on MoS₂ and WS₂ of one or more layers. A change of insulator was 1.31 eV off (root mean square), where 0.5 was allowed and predicting no change gives 1.28. The values were 1.0 eV off, and the worst, one each of TiO₂ and ZnO, 2.5 eV. Three changes of channel on silica were 0.95 eV off, against 0.57. Six conduction edges by internal photoemission were from 0.4 eV too low to 1.4 eV too high. These figures are from before hydrogen was tethered to the anions in the melt. The channel's gap, which the barrier for electrons subtracts, is unchecked, as are the density, the permittivity and the bonds.", "properties": {}}, "caveats": ["The barriers rest on the dipoles of the film's faces, which the potential and the assumed amount of hydrogen set, and the standard errors leave that out. The potential feels no long-range field, and nothing keeps a film unpolarised. So a stack's barriers are for the film's middle, between faces whose own can differ by 2 eV. An insulator that is grown on a sheet may meet it quite differently, and its screening of the sheet's gap isn't included.", "A stack has a gap if r²SCAN gives it over 0.3 eV at its one k-point. The others are averaged in, and the mean is unsound if they are the majority.", "By our own rule, a cell is partly crystallised if its cations' strongest Bragg peak is over half a perfect crystal's. Glassy ones have 0.15 to 0.4 of it, and some lie between.", "The hybrid's gaps of these glasses can miss those of real films by about 2 eV either way. Silica's is 9.9 eV against a measured 8.9 (Afanas'ev and Stesmans, 2000).", "The quick quench leaves defects in some films, such as molecules of water, or silicon with under four anions."], "this_stack": {"electron_barrier_ev": 0.858, "hole_barrier_ev": 1.835, "r2scan_gap_at_one_k_point_ev": 2.114}, "mean_of_all_stacks": {"electron_barrier_ev": 0.907, "hole_barrier_ev": 1.786, "percent_with_a_gap": 100.0}, "partly_crystallised": false, "strongest_bragg_peak_of_the_cations": 0.251, "closest_pair_across_without_hydrogen": {"atoms": "S–O", "angstrom": 2.96}, "hydrogens_on_no_anion": 0, "oxygens_with_two_or_more_hydrogens": 1, "quench_ps": 14.1, "structure_from_learned_potential": {"lattice_angstrom": [[11.0, 0.0, 0.0], [-5.5, 9.526, 0.0], [0.0, 0.0, 25.813]], "sites_fractional": [["Mo", 0.162, 0.6478, 0.0589], ["S", 0.8291, 0.3147, 0.9986], ["S", 0.8287, 0.3157, 0.1191], ["Mo", 0.3289, 0.9814, 0.0588], ["S", 0.9962, 0.6478, 0.9984], ["S", 0.9956, 0.648, 0.1189], ["Mo", 0.1629, 0.1476, 0.0591], ["S", 0.8301, 0.815, 0.9992], ["S", 0.8288, 0.8131, 0.1179], ["Mo", 0.3284, 0.4811, 0.0591], ["S", 0.9959, 0.147, 0.9994], ["S", 0.9964, 0.1487, 0.1193], ["Mo", 0.4951, 0.8144, 0.0588], ["S", 0.1622, 0.4813, 0.9989], ["S", 0.1623, 0.482, 0.1193], ["Mo", 0.4953, 0.3146, 0.0586], ["S", 0.1635, 0.9818, 0.9985], ["S", 0.1629, 0.9814, 0.1191], ["Mo", 0.6605, 0.6465, 0.0584], ["S", 0.3284, 0.3148, 0.9987], ["S", 0.3295, 0.3151, 0.1191], ["Mo", 0.829, 0.9818, 0.0591], ["S", 0.4937, 0.6472, 0.9985], ["S", 0.4954, 0.6481, 0.1191], ["Mo", 0.662, 0.1488, 0.0589], ["S", 0.3288, 0.8144, 0.9986], ["S", 0.3286, 0.815, 0.1191], ["Mo", 0.829, 0.4817, 0.0586], ["S", 0.4957, 0.1481, 0.9985], ["S", 0.4953, 0.1487, 0.1189], ["Mo", 0.9978, 0.8147, 0.0586], ["S", 0.6619, 0.481, 0.9982], ["S", 0.6619, 0.4814, 0.1187], ["Mo", 0.9958, 0.3148, 0.059], ["S", 0.6622, 0.9825, 0.999], ["S", 0.6618, 0.9821, 0.1191], ["Ta", 0.0655, 0.0314, 0.5436], ["O", 0.5983, 0.6735, 0.5382], ["O", 0.6006, 0.2488, 0.5964], ["O", 0.4204, 0.7385, 0.3633], ["O", 0.7282, 0.0491, 0.6547], ["O", 0.1325, 0.9169, 0.6865], ["O", 0.6675, 0.0624, 0.8396], ["O", 0.5653, 0.3833, 0.3906], ["Ta", 0.7893, 0.8328, 0.2875], ["O", 0.5395, 0.7712, 0.6798], ["Ta", 0.7013, 0.4038, 0.4369], ["O", 0.1942, 0.1895, 0.3625], ["O", 0.7287, 0.4118, 0.701], ["O", 0.4056, 0.7661, 0.48], ["O", 0.3245, 0.4546, 0.5343], ["O", 0.8876, 0.7331, 0.2919], ["O", 0.1876, 0.0341, 0.5972], ["O", 0.5972, 0.1216, 0.738], ["O", 0.6251, 0.8765, 0.2979], ["Ta", 0.0153, 0.9896, 0.6729], ["Ta", 0.3636, 0.0735, 0.4686], ["N", 0.3411, 0.2275, 0.4522], ["Ta", 0.6634, 0.6854, 0.4256], ["O", 0.927, 0.9843, 0.6064], ["O", 0.0863, 0.227, 0.7816], ["Ta", 0.2543, 0.9666, 0.8444], ["O", 0.2635, 0.5233, 0.7709], ["O", 0.1334, 0.5271, 0.5836], ["O", 0.4435, 0.0979, 0.8403], ["O", 0.1134, 0.1823, 0.6824], ["N", 0.3286, 0.9373, 0.4161], ["Ta", 0.3194, 0.7623, 0.4159], ["O", 0.873, 0.996, 0.8397], ["O", 0.1798, 0.9172, 0.7802], ["O", 0.0233, 0.391, 0.712], ["Ta", 0.16, 0.7777, 0.7243], ["O", 0.2906, 0.4757, 0.6628], ["O", 0.1352, 0.6179, 0.4115], ["Ta", 0.0357, 0.4086, 0.3938], ["N", 0.6851, 0.0208, 0.5436], ["N", 0.7987, 0.6235, 0.4447], ["O", 0.3682, 0.8549, 0.7387], ["O", 0.0778, 0.4334, 0.3285], ["Ta", 0.5071, 0.4637, 0.5524], ["O", 0.4362, 0.0607, 0.5393], ["O", 0.0684, 0.1254, 0.474], ["O", 0.8494, 0.402, 0.4014], ["O", 0.6584, 0.9265, 0.7527], ["O", 0.8213, 0.7655, 0.663], ["Ta", 0.1905, 0.3646, 0.7258], ["Ta", 0.6582, 0.8782, 0.8309], ["Ta", 0.9344, 0.4784, 0.7425], ["O", 0.5851, 0.194, 0.4634], ["Ta", 0.5627, 0.8174, 0.5229], ["N", 0.851, 0.284, 0.58], ["Ta", 0.2907, 0.6199, 0.6245], ["O", 0.0014, 0.8989, 0.4168], ["O", 0.4108, 0.4753, 0.3333], ["N", 0.0949, 0.6254, 0.7794], ["O", 0.2351, 0.7973, 0.8648], ["O", 0.912, 0.8481, 0.5243], ["O", 0.4589, 0.7665, 0.8313], ["O", 0.899, 0.98, 0.3377], ["O", 0.3855, 0.2767, 0.5762], ["O", 0.8917, 0.9456, 0.7277], ["Ta", 0.4732, 0.6516, 0.3051], ["O", 0.2031, 0.52, 0.8756], ["N", 0.9663, 0.6392, 0.6982], ["O", 0.0297, 0.6527, 0.505], ["O", 0.6864, 0.7385, 0.7913], ["O", 0.3569, 0.3565, 0.7448], ["O", 0.1455, 0.044, 0.8704], ["O", 0.9468, 0.2006, 0.4004], ["O", 0.8865, 0.5601, 0.5974], ["O", 0.7915, 0.3822, 0.5048], ["O", 0.6786, 0.8447, 0.4587], ["O", 0.4847, 0.5455, 0.4359], ["Ta", 0.3981, 0.1285, 0.612], ["Ta", 0.2593, 0.6462, 0.8251], ["O", 0.6614, 0.8126, 0.8988], ["O", 0.4331, 0.2226, 0.6769], ["Ta", 0.021, 0.0795, 0.3926], ["O", 0.0481, 0.1986, 0.5591], ["O", 0.1695, 0.9597, 0.5002], ["O", 0.0388, 0.4026, 0.494], ["Ta", 0.0505, 0.1447, 0.8461], ["O", 0.6258, 0.572, 0.7117], ["O", 0.5624, 0.327, 0.7897], ["O", 0.6714, 0.7126, 0.3555], ["Ta", 0.1618, 0.3344, 0.4954], ["Ta", 0.3572, 0.3563, 0.398], ["O", 0.2266, 0.7106, 0.6648], ["O", 0.0184, 0.2588, 0.8906], ["O", 0.6166, 0.6764, 0.2576], ["Ta", 0.5352, 0.9451, 0.6971], ["Ta", 0.7909, 0.5783, 0.6559], ["O", 0.4335, 0.7536, 0.5817], ["Ta", 0.6305, 0.1887, 0.8035], ["Ta", 0.5285, 0.3724, 0.7253], ["Ta", 0.6976, 0.7819, 0.7206], ["O", 0.5923, 0.4238, 0.5013], ["Ta", 0.6584, 0.1974, 0.5372], ["Ta", 0.9773, 0.7747, 0.4725], ["O", 0.3171, 0.6101, 0.2642], ["O", 0.8747, 0.9429, 0.2294], ["O", 0.2815, 0.326, 0.8596], ["Ta", 0.96, 0.4821, 0.5489], ["Ta", 0.836, 0.1099, 0.5948], ["O", 0.6197, 0.5096, 0.6123], ["O", 0.4437, 0.9926, 0.6445], ["N", 0.2122, 0.3983, 0.4248], ["O", 0.8136, 0.3509, 0.7973], ["H", 0.2226, 0.5468, 0.2777], ["H", 0.8642, 0.6466, 0.3088], ["H", 0.8655, 0.9287, 0.1925], ["H", 0.6302, 0.938, 0.3254], ["H", 0.2762, 0.4113, 0.8671], ["H", 0.7464, 0.8343, 0.9169], ["H", 0.3392, 0.348, 0.8287], ["H", 0.0795, 0.3633, 0.8901]]}, "structure_after_r2scan": {"lattice_angstrom": [[11.0, 0.0, 0.0], [-5.5, 9.526, 0.0], [0.0, 0.0, 25.813]], "sites_fractional": [["Mo", 0.1923, 0.6117, 0.0556], ["S", 0.8579, 0.2785, 0.9959], ["S", 0.8595, 0.2796, 0.1169], ["Mo", 0.3591, 0.9446, 0.0556], ["S", 0.0255, 0.6111, 0.9949], ["S", 0.0262, 0.6126, 0.1161], ["Mo", 0.1923, 0.1113, 0.0556], ["S", 0.8576, 0.7787, 0.9954], ["S", 0.8595, 0.7782, 0.1161], ["Mo", 0.3585, 0.4446, 0.0562], ["S", 0.0249, 0.1111, 0.9956], ["S", 0.0267, 0.1125, 0.1163], ["Mo", 0.5255, 0.7783, 0.0561], ["S", 0.192, 0.4443, 0.9957], ["S", 0.1919, 0.4454, 0.1165], ["Mo", 0.5251, 0.2782, 0.056], ["S", 0.1932, 0.945, 0.9947], ["S", 0.1921, 0.9444, 0.1159], ["Mo", 0.6911, 0.6113, 0.0561], ["S", 0.3589, 0.2785, 0.9953], ["S", 0.3582, 0.2776, 0.1165], ["Mo", 0.8586, 0.9457, 0.0563], ["S", 0.5244, 0.6109, 0.9958], ["S", 0.5249, 0.6114, 0.1168], ["Mo", 0.6921, 0.1126, 0.0567], ["S", 0.3597, 0.7779, 0.995], ["S", 0.3584, 0.7781, 0.1163], ["Mo", 0.8589, 0.4456, 0.0561], ["S", 0.5262, 0.112, 0.9954], ["S", 0.5242, 0.1113, 0.1166], ["Mo", 0.0259, 0.7783, 0.0552], ["S", 0.6918, 0.4451, 0.9955], ["S", 0.6917, 0.4449, 0.1165], ["Mo", 0.0253, 0.2785, 0.056], ["S", 0.6923, 0.9476, 0.9965], ["S", 0.6915, 0.945, 0.117], ["Ta", 0.0613, 0.0492, 0.5454], ["O", 0.5894, 0.6838, 0.5403], ["O", 0.5905, 0.2614, 0.596], ["O", 0.4183, 0.7549, 0.3639], ["O", 0.7137, 0.0601, 0.6554], ["O", 0.1188, 0.9215, 0.6887], ["O", 0.6532, 0.0677, 0.8405], ["O", 0.5662, 0.4163, 0.392], ["Ta", 0.7864, 0.8476, 0.2888], ["O", 0.5291, 0.7799, 0.6803], ["Ta", 0.6947, 0.4223, 0.4388], ["O", 0.1831, 0.2132, 0.3596], ["O", 0.7178, 0.4185, 0.7022], ["O", 0.3995, 0.7811, 0.4813], ["O", 0.314, 0.4724, 0.5391], ["O", 0.8797, 0.7445, 0.2951], ["O", 0.1749, 0.0441, 0.6016], ["O", 0.5813, 0.1268, 0.7398], ["O", 0.6231, 0.8932, 0.2975], ["Ta", 0.0077, 0.0008, 0.6729], ["Ta", 0.3564, 0.084, 0.4676], ["N", 0.3383, 0.2337, 0.4435], ["Ta", 0.6507, 0.6934, 0.4264], ["O", 0.9181, 0.9991, 0.6072], ["O", 0.08, 0.2369, 0.7834], ["Ta", 0.2408, 0.9716, 0.8472], ["O", 0.2518, 0.5324, 0.7721], ["O", 0.1226, 0.5382, 0.5827], ["O", 0.4296, 0.1041, 0.8426], ["O", 0.1064, 0.1924, 0.6842], ["N", 0.3185, 0.946, 0.4161], ["Ta", 0.3138, 0.7733, 0.4167], ["O", 0.8615, 0.0082, 0.8393], ["O", 0.1731, 0.9236, 0.7821], ["O", 0.0107, 0.3968, 0.7146], ["Ta", 0.1503, 0.7855, 0.7255], ["O", 0.2766, 0.4837, 0.6633], ["O", 0.1295, 0.6285, 0.4142], ["Ta", 0.0251, 0.4204, 0.3967], ["N", 0.677, 0.034, 0.5446], ["N", 0.7948, 0.642, 0.447], ["O", 0.3562, 0.8597, 0.7383], ["O", 0.0676, 0.4447, 0.3312], ["Ta", 0.4948, 0.4728, 0.5544], ["O", 0.4303, 0.0694, 0.5394], ["O", 0.0705, 0.1486, 0.4772], ["O", 0.8405, 0.4168, 0.403], ["O", 0.6467, 0.9352, 0.7533], ["O", 0.8122, 0.7749, 0.6632], ["Ta", 0.1804, 0.3746, 0.7273], ["Ta", 0.6493, 0.8861, 0.8309], ["Ta", 0.921, 0.4837, 0.7448], ["O", 0.5766, 0.2099, 0.464], ["Ta", 0.5549, 0.8285, 0.5245], ["N", 0.8426, 0.2972, 0.5804], ["Ta", 0.2806, 0.6282, 0.6241], ["O", 0.0005, 0.9214, 0.4179], ["O", 0.4036, 0.4916, 0.3327], ["N", 0.0827, 0.6341, 0.7806], ["O", 0.2199, 0.8011, 0.8671], ["O", 0.9087, 0.8692, 0.5242], ["O", 0.4484, 0.7754, 0.8315], ["O", 0.8954, 0.9973, 0.3385], ["O", 0.3672, 0.2774, 0.5695], ["O", 0.8803, 0.9592, 0.7264], ["Ta", 0.4685, 0.6696, 0.305], ["O", 0.1962, 0.5286, 0.877], ["N", 0.9541, 0.6435, 0.6998], ["O", 0.0232, 0.6706, 0.5071], ["O", 0.6799, 0.7496, 0.7908], ["O", 0.3489, 0.3695, 0.7449], ["O", 0.129, 0.0467, 0.872], ["O", 0.9334, 0.2117, 0.4039], ["O", 0.8738, 0.5733, 0.598], ["O", 0.7806, 0.3976, 0.507], ["O", 0.6688, 0.8529, 0.4597], ["O", 0.4672, 0.5607, 0.4363], ["Ta", 0.3884, 0.1369, 0.611], ["Ta", 0.2491, 0.6552, 0.8271], ["O", 0.6537, 0.8054, 0.8956], ["O", 0.4217, 0.2359, 0.6745], ["Ta", 0.0171, 0.0999, 0.3932], ["O", 0.0386, 0.2149, 0.5617], ["O", 0.1667, 0.9796, 0.5027], ["O", 0.0224, 0.4153, 0.4932], ["Ta", 0.0411, 0.1533, 0.8478], ["O", 0.6194, 0.5819, 0.7128], ["O", 0.5477, 0.333, 0.7898], ["O", 0.6645, 0.7289, 0.3569], ["Ta", 0.1492, 0.3531, 0.4997], ["Ta", 0.3484, 0.3756, 0.3971], ["O", 0.2151, 0.7152, 0.6655], ["O", 0.0105, 0.2657, 0.8936], ["O", 0.6128, 0.6915, 0.2591], ["Ta", 0.5253, 0.9548, 0.6976], ["Ta", 0.7811, 0.5871, 0.6581], ["O", 0.4257, 0.7669, 0.5829], ["Ta", 0.6153, 0.1945, 0.8055], ["Ta", 0.518, 0.3807, 0.7252], ["Ta", 0.6884, 0.7923, 0.7201], ["O", 0.5819, 0.4425, 0.5013], ["Ta", 0.6482, 0.2081, 0.5371], ["Ta", 0.9738, 0.7939, 0.4727], ["O", 0.3128, 0.6291, 0.264], ["O", 0.8697, 0.9469, 0.2284], ["O", 0.2726, 0.3315, 0.862], ["Ta", 0.9495, 0.4987, 0.5496], ["Ta", 0.8263, 0.1233, 0.5961], ["O", 0.6025, 0.5126, 0.6149], ["O", 0.4313, 0.0036, 0.6452], ["N", 0.2015, 0.4085, 0.4284], ["O", 0.7989, 0.3566, 0.7989], ["H", 0.218, 0.5633, 0.2762], ["H", 0.8587, 0.6554, 0.3094], ["H", 0.8803, 0.9207, 0.1938], ["H", 0.6269, 0.9547, 0.3249], ["H", 0.2683, 0.4174, 0.8694], ["H", 0.7338, 0.8073, 0.9116], ["H", 0.3376, 0.3546, 0.8333], ["H", 0.0693, 0.3703, 0.8923]]}, "definitions": "The barrier for holes is the channel's valence edge less the insulator's, and that for electrons is the insulator's conduction edge less the channel's. By our own rule, the glass's valence edge passes over one filled level for every 20 anions, which in oxides usually puts it 0.2 to 0.7 eV under the highest, and with nitrogen can put it further. Its conduction edge passes over up to as many empty levels that are spread over fewer than ten atoms.", "run_times": ["r²SCAN and HSE06 on the channel in our DFT code, 2 runs (3 to 12 atoms): 8 to 30 s each on 16 vCPUs (AMD EPYC, Intel Xeon).", "melt, quench and vibrations of the glass with PET-MAD, 6 runs (98 atoms): 808 to 2,066 s each on 4 vCPUs (AMD EPYC, Intel Xeon).", "r²SCAN relaxation of the glass in our DFT code, 6 runs (98 atoms): 106 to 384 s each on 16 vCPUs (AMD EPYC).", "levels of the glass in our DFT code, once with HSE06 and twice with dielectric-dependent PBE0, 6 runs (98 atoms): 179 to 394 s each on 16 vCPUs (AMD EPYC).", "melt and quench of the film with PET-MAD, 16 runs (120 atoms): 1,098 to 4,220 s each on 4 vCPUs (AMD EPYC, Intel Xeon).", "relaxation of the sheet on the film with PET-MAD and D3, 16 runs (156 atoms): 363 to 611 s each on 4 vCPUs (AMD EPYC, Intel Xeon).", "r²SCAN+rVV10 relaxation of the stack in our DFT code, 16 runs (156 atoms): 63 to 130 s each on 16 vCPUs (AMD EPYC, Intel Xeon)."]}